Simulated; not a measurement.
{"formula": "Rb3Cd2Cl2F5", "space_group": "I4/mmm", "property": "band gap", "method": {"name": "HSE06, without phonons or spin–orbit coupling, but for the values that name the coupling", "program": "dft"}, "notes": ["Coordinates of k are in the reciprocal axes of the conventional cell."], "structure": {"cell": {"a": 4.514, "c": 24.503}, "sites": [["Rb", "2a", 0, 0, 0], ["Rb", "4e", 0, 0, 0.1685], ["Cd", "4e", 0, 0, 0.4106], ["Cl", "4e", 0, 0, 0.306], ["F", "2b", 0, 0, 0.5], ["F", "8g", 0, 0.5, 0.0859]], "relaxed_in": "r²SCAN", "starting_structure": "a calculated one from the Alexandria database"}, "values": {"band_gap_eV": 5.25, "gap_type": "indirect", "valence_top_at": "zone-boundary point k = (0.5, 0.5, 0)", "conduction_bottom_at": "Γ", "least_direct_gap_eV": 5.34, "least_direct_gap_at": "Γ", "band_gap_with_spin_orbit_eV": 5.24}, "ground_state": {"method": "r²SCAN", "program": "dft", "energy_above_hull_meV_per_atom": 1, "band_gap_eV": 4.23, "magnetic_order": "none"}, "notes_on_the_results": {"notes": ["The gap with spin–orbit coupling is HSE06's, less the 0.01 eV that the coupling takes from the gap in r²SCAN on this structure."], "on_the_method": {"known_error": "In our tests on ten ionic halides to which it gave 4 to 6 eV, HSE06 was 1.1 to 2.6 eV narrower than the measured band gap."}}, "run_times": {"this_property": ["HSE06 single point with band energies (12 atoms, 25 k-points, bands at 5 k-points): 22 s on 16 vCPUs (Intel Xeon).", "r²SCAN+SOC single point with band energies (12 atoms, 49 k-points, with a search for the band edges over many further k-points): 11 s on 16 vCPUs (AMD EPYC).", "Together these used 8.8 vCPU-minutes.", "Of these, the runs added for a study of the band edges with spin–orbit coupling (methods run: r²SCAN+SOC) used 2.9 vCPU-minutes.", "A calculation may also rest on runs that weren't added for it."]}}